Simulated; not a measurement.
{"formula": "Rb6BaI8", "space_group": "Fm-3m", "property": "electric field gradients and quadrupole couplings", "method": {"name": "r²SCAN+rVV10", "program": "dft", "known_error": "In our tests on 74 crystals, 83 quadrupole couplings of various elements lay typically 10% from the measured ones, and within 25% four times in five, though small ones can be far off."}, "notes": ["The gradients are for atoms at rest. Vzz is the tensor's principal value of largest size. A coupling is the size of eQVzz/h, for the isotope's tabulated quadrupole moment Q (Stone, IAEA, INDC(NDS)-0833, 2021). A site's number counts its element's sites in the structure's order.", "Spin–orbit coupling is left out, which can move the gradients at and beside I. In our tests it moved some heavy elements' by next to nothing, and Bi's in Bi₂Se₃ by over half.", "The remaining notes are on the crystal's structure and ground state.", "The gap of a halide in r²SCAN+rVV10 is typically 25 to 35% too narrow, by our tests.", "With spin–orbit coupling a gap in r²SCAN+rVV10 is usually too narrow, so it needn't be nearer the real one than the gap without."], "values": {"sites": {"Rb": {"Vzz_1e21_V_per_m2": 0.6, "asymmetry": 0.67, "isotope": "87Rb", "quadrupole_coupling_size_MHz": 1.93, "highest_NQR_line_MHz": 1.03}, "Ba": {"Vzz_1e21_V_per_m2": 0.0}, "I1": {"Vzz_1e21_V_per_m2": 0.0}, "I2": {"Vzz_1e21_V_per_m2": 0.32, "asymmetry": 0.0, "Vzz_axis": "along ⟨100⟩ (towards a neighbouring Ba)", "isotope": "127I", "quadrupole_coupling_size_MHz": 5.4, "highest_NQR_line_MHz": 1.62}}}, "structure": {"cell": {"a": 14.595}, "sites": [["Rb", "24d", 0, 0.25, 0.25], ["Ba", "4a", 0, 0, 0], ["I", "8c", 0.25, 0.25, 0.25], ["I", "24e", 0.2358, 0, 0]], "relaxed_in": "r²SCAN+rVV10", "starting_structure": "a calculated one from the Alexandria database"}, "ground_state": {"method": "r²SCAN+rVV10", "program": "dft", "energy_above_hull_meV_per_atom": 27, "magnetic_order": "none"}, "notes_on_the_results": {"notes": ["By Löwdin's projections, I2's p orbital along the axis of Vzz holds 1.86 electrons, and the two across it 1.89 each on average. These counts move charge from anions to cations, so they compare only between sites with like neighbours, and to about 0.03 electron. In our tests an imbalance of under 0.2 electron followed the gradient poorly."]}, "run_times": {"this_property": ["r²SCAN+rVV10 single point with electric field gradients (15 atoms, 4×4×4 k-mesh): 17 s on 4 vCPUs (AMD EPYC).", "r²SCAN+rVV10 single point (15 atoms, 4×4×4 k-mesh): 25 s on 4 vCPUs (AMD EPYC).", "Together these used 2.8 vCPU-minutes."]}}